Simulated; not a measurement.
{"material": "amorphous SiO₂/largely crystalline HfO₂ with an oxide layer of 75% Al and 25% La", "family": "dipole layers between amorphous silica and largely crystalline hafnia", "design": {"dopant": "Al", "codopant": "La", "share": 25}, "added_cations_1e14_per_cm2": {"Al": 5.44, "La": 1.81}, "method": "Learned potentials made this structure. NEP89 quenched the two films, and PET-MAD relaxed them, and then, with every mass set to 25 u, melted the middle of the stack at 5000 K, held it at 3200 K for 4.5 ps, cooled it to 1400 K in 9 ps and then to 100 K, and relaxed it. r²SCAN at 500 eV (PAW, Γ point, dipole correction) then relaxed it for up to 12 steps, towards 0.12 eV/Å. Atoms tagged 0 stayed where the potentials put them, and those tagged 2 moved as one body. The undoped stacks' and crystalline oxides' values were calculated beforehand in the DFT code, with the same PAW files. A threshold shift is the vacuum step of a blank, which is the same stack with a layer of HfO₂, less this stack's.", "check_against_measurements": "This method missed its check: for six elements, differences between mean shifts were 0.32 V off, where 0.25 was allowed and predicting no change gives 0.44. That supports a large change's direction, and not its size. The other quantities are unchecked. Measured with Al alone, in other stacks: +40 mV for each 10¹⁴/cm² (Suarez-Segovia et al., IEEE Electron Device Letters), and +0.12 V for 0.56 nm of its oxide (Zheng et al., IEEE Transactions on Electron Devices, 2022).", "limits": "There is no silicon channel, gate metal or fixed charge, and the layer was put at the interface by hand. The potentials have no explicit long-range electrostatics. PET-MAD's energies favour large dipoles more than r²SCAN's do, so it probably exaggerates differences between layers. The slab's free faces can set its gap. The melt's height is fixed by an assumed volume for each oxide, which the added thickness mostly repeats.", "note": "This is one small glass. Its step scatters from glass to glass by 0.6 to 1.2 V, depending on the layer, so only the mean of many is a prediction. A state's shares are as the DFT code divides it among the atoms, and another division would give other shares.", "zero_of_the_shifts": "The blank only adds HfO₂ to HfO₂, which should shift nothing, yet its vacuum step lies 0.26 ± 0.05 V from that of the stack with no layer, for an unknown cause. So the zero of these shifts is unsure by about that much, and those from the blank were mostly more negative than the measured ones. This layer's mean shift is negative from the blank and positive from the stack with no layer, so the calculation doesn't show which way it moves a threshold.", "threshold_shift_of_all_cells_V": {"mean": -0.22, "standard_error": 0.081, "cells": 126, "mean_from_the_stack_with_no_layer": 0.052}, "r2SCAN": {"vacuum_step_hafnia_less_silica_eV": -1.438, "slab_gap_eV": 4.252, "highest_filled_state_shares": {"O": 0.96, "Si": 0.0, "Hf": 0.04, "Al": 0.0, "La": 0.0}, "lowest_empty_state_shares": {"O": 0.38, "Si": 0.0, "Hf": 0.46, "Al": 0.0, "La": 0.15}, "threshold_shift_V": -0.391, "largest_force_left_eV_per_angstrom": 0.108, "dopants": {"Al": {"effective_coordination_number": 4.27, "oxygen_bond_angstrom": 1.798, "share_of_its_oxygens_on_Si": 0.32, "share_of_its_oxygens_on_Hf": 0.63}, "La": {"effective_coordination_number": 6.06, "oxygen_bond_angstrom": 2.522, "share_of_its_oxygens_on_Si": 0.53, "share_of_its_oxygens_on_Hf": 0.6}}, "Si_O_Si_bridges": 41, "oxygens_on_one_Si": 14, "O_O_bonds": 0}, "structure_from_the_learned_potentials": {"cell_angstrom": [10.5, 10.5, 29.0], "elements": "O O Si O O Si O O O O Si Si O Si O O Si Si Si O Si O O O Si Si O O O O Si Si O O O O Si O O O O O Si O Si Si O Si O O O O Si O O O O O O O O Si O Si Si Si O O Si O O O O O Hf O O O O O O Hf Hf Hf Hf O Hf Hf O O O O O O O Hf O Hf O O O O O O Hf O Hf Hf O O Hf O Hf O O O O O Hf Hf Hf O O Hf O O O Hf O O O Hf Hf O O Hf O O O O Hf Hf O O O Al O O Al La O O La O O Al O Al O Al O Al O O", "tags": "10011100110111100111001010010100011010000001010000110001011001111111010121122121211112211111222221211221122211222122111111112222111221221211222211111111111111111111", "positions_angstrom": [[0.603, 6.037, 11.338], [4.109, 6.675, 7.58], [1.584, 4.051, 8.104], [7.442, 10.099, 12.591], [5.336, 4.041, 11.066], [1.281, 4.568, 11.222], [2.352, 7.379, 5.827], [8.678, 5.124, 7.721], [4.079, 1.755, 10.487], [8.746, 3.507, 9.831], [1.629, 8.667, 6.548], [9.485, 7.068, 14.36], [2.1, 7.601, 12.977], [1.826, 8.864, 9.725], [4.365, 6.773, 14.248], [1.655, 8.47, 8.174], [7.398, 9.168, 8.637], [4.404, 8.304, 10.942], [7.686, 0.384, 11.231], [5.088, 2.429, 12.981], [3.836, 0.393, 6.405], [2.869, 3.189, 7.636], [5.736, 4.249, 18.738], [0.127, 3.354, 7.939], [2.536, 1.654, 16.99], [7.943, 5.652, 6.357], [7.91, 9.407, 5.537], [0.638, 8.585, 10.797], [6.96, 10.434, 7.716], [2.989, 7.884, 10.278], [5.672, 6.67, 8.0], [6.789, 10.482, 6.096], [5.194, 10.15, 5.855], [2.294, 10.413, 9.841], [4.34, 8.758, 12.496], [5.534, 3.272, 6.762], [0.796, 7.496, 12.009], [0.074, 8.82, 6.06], [6.182, 8.06, 8.696], [6.534, 6.389, 6.669], [7.602, 4.289, 5.484], [2.514, 9.981, 6.153], [3.943, 3.288, 6.406], [4.802, 9.701, 10.161], [9.007, 8.393, 6.262], [3.501, 8.06, 13.703], [3.984, 0.674, 8.011], [2.973, 6.073, 6.574], [8.116, 2.613, 7.387], [3.692, 1.853, 5.652], [9.203, 5.464, 14.225], [1.74, 4.274, 9.714], [9.042, 3.619, 8.235], [3.614, 4.779, 5.752], [7.008, 1.477, 5.451], [5.147, 6.868, 10.937], [8.846, 6.849, 5.71], [0.106, 3.468, 11.703], [10.051, 7.734, 13.011], [8.65, 8.45, 7.861], [5.913, 5.393, 8.968], [3.831, 0.418, 9.609], [9.098, 1.241, 11.184], [9.124, 2.861, 11.267], [5.26, 2.426, 11.395], [5.966, 5.483, 10.593], [1.13, 3.205, 14.333], [2.45, 4.521, 12.299], [7.038, 2.917, 6.221], [7.774, 9.75, 10.07], [1.665, 5.462, 7.326], [3.263, 9.115, 14.908], [0.407, 5.957, 23.542], [2.138, 5.626, 15.301], [2.129, 7.336, 19.425], [8.048, 7.698, 21.534], [5.327, 0.703, 21.729], [9.256, 2.552, 19.646], [8.092, 2.446, 23.488], [9.268, 9.479, 19.856], [0.402, 2.457, 23.547], [7.947, 0.545, 19.472], [8.692, 7.519, 19.298], [5.384, 7.912, 19.226], [3.664, 4.316, 18.919], [0.4, 9.46, 23.549], [6.8, 4.198, 23.115], [1.062, 6.2, 16.946], [3.978, 9.348, 19.883], [0.907, 1.377, 17.052], [2.547, 7.622, 17.582], [6.645, 2.048, 19.761], [8.048, 4.196, 21.53], [8.092, 9.443, 23.494], [5.327, 4.203, 21.725], [1.55, 7.708, 23.12], [0.077, 0.705, 21.732], [4.836, 0.718, 19.268], [2.798, 7.714, 21.533], [8.73, 0.92, 17.64], [6.157, 3.236, 15.694], [8.047, 0.695, 21.535], [5.327, 7.706, 21.727], [4.059, 6.331, 19.816], [9.782, 3.565, 14.113], [0.075, 7.708, 21.733], [4.212, 2.454, 22.014], [6.798, 7.698, 23.118], [3.358, 0.43, 17.776], [5.754, 0.853, 14.953], [1.548, 0.708, 23.123], [8.097, 5.942, 23.488], [9.463, 2.452, 22.017], [3.4, 1.53, 15.58], [5.651, 2.451, 23.542], [2.843, 9.459, 23.493], [4.042, 2.467, 19.873], [8.338, 3.241, 12.669], [7.512, 3.928, 19.568], [4.612, 10.041, 16.063], [7.297, 1.476, 16.143], [1.853, 5.466, 18.854], [7.93, 3.742, 17.607], [9.857, 2.81, 17.588], [2.798, 4.206, 21.529], [2.848, 5.958, 23.484], [2.845, 2.461, 23.491], [9.465, 5.952, 22.016], [6.874, 6.653, 19.181], [7.227, 5.642, 11.573], [0.179, 7.568, 18.471], [9.461, 9.455, 22.02], [6.796, 0.698, 23.12], [6.466, 9.692, 19.622], [5.654, 5.952, 23.539], [4.215, 5.955, 22.011], [9.193, 5.722, 19.932], [0.077, 4.203, 21.731], [6.601, 5.957, 15.966], [5.951, 0.742, 17.526], [1.552, 4.205, 23.118], [4.21, 9.455, 22.018], [5.65, 9.451, 23.546], [2.798, 0.712, 21.536], [8.053, 7.787, 14.555], [7.407, 9.463, 14.164], [2.736, 3.104, 17.637], [9.041, 2.566, 15.612], [6.172, 4.557, 16.994], [10.021, 9.552, 16.795], [0.055, 4.512, 16.977], [10.44, 7.393, 15.642], [6.571, 5.035, 13.601], [6.046, 8.901, 15.121], [4.374, 5.205, 17.115], [6.793, 7.715, 16.272], [8.362, 10.438, 15.277], [2.393, 4.316, 14.008], [8.176, 8.2, 17.368], [4.764, 2.418, 14.718], [6.586, 1.569, 10.954], [3.899, 5.673, 15.539], [5.311, 8.353, 17.317], [4.058, 4.132, 14.58]]}, "structure_after_r2SCAN": {"cell_angstrom": [10.5, 10.5, 29.0], "elements": "O O Si O O Si O O O O Si Si O Si O O Si Si Si O Si O O O Si Si O O O O Si Si O O O O Si O O O O O Si O Si Si O Si O O O O Si O O O O O O O O Si O Si Si Si O O Si O O O O O Hf O O O O O O Hf Hf Hf Hf O Hf Hf O O O O O O O Hf O Hf O O O O O O Hf O Hf Hf O O Hf O Hf O O O O O Hf Hf Hf O O Hf O O O Hf O O O Hf Hf O O Hf O O O O Hf Hf O O O Al O O Al La O O La O O Al O Al O Al O Al O O", "tags": "10011100110111100111001010010100011010000001010000110001011001111111010121122121211112211111222221211221122211222122111111112222111221221211222211111111111111111111", "positions_angstrom": [[0.492, 5.994, 11.223], [4.109, 6.675, 7.58], [1.584, 4.051, 8.104], [7.328, 10.087, 12.544], [5.326, 4.027, 11.063], [1.232, 4.551, 11.162], [2.352, 7.379, 5.827], [8.678, 5.124, 7.721], [4.043, 1.744, 10.458], [8.71, 3.472, 9.826], [1.629, 8.667, 6.548], [9.303, 6.949, 14.211], [1.923, 7.517, 12.904], [1.775, 8.859, 9.722], [4.162, 6.633, 14.164], [1.655, 8.47, 8.174], [7.398, 9.168, 8.637], [4.33, 8.273, 10.935], [7.66, 0.376, 11.206], [5.119, 2.374, 12.924], [3.836, 0.393, 6.405], [2.869, 3.189, 7.636], [5.492, 3.895, 18.564], [0.127, 3.354, 7.939], [2.33, 1.434, 16.798], [7.943, 5.652, 6.357], [7.91, 9.407, 5.537], [0.548, 8.573, 10.739], [6.96, 10.434, 7.716], [2.92, 7.86, 10.271], [5.672, 6.67, 8.0], [6.789, 10.482, 6.096], [5.194, 10.15, 5.855], [2.258, 10.404, 9.842], [4.202, 8.688, 12.492], [5.534, 3.272, 6.762], [0.643, 7.442, 11.914], [0.074, 8.82, 6.06], [6.182, 8.06, 8.696], [6.534, 6.389, 6.669], [7.602, 4.289, 5.484], [2.514, 9.981, 6.153], [3.943, 3.288, 6.406], [4.749, 9.676, 10.174], [9.007, 8.393, 6.262], [3.322, 7.926, 13.632], [3.984, 0.674, 8.011], [2.973, 6.073, 6.574], [8.116, 2.613, 7.387], [3.692, 1.853, 5.652], [9.08, 5.355, 14.096], [1.789, 4.292, 9.686], [9.042, 3.619, 8.235], [3.614, 4.779, 5.752], [7.008, 1.477, 5.451], [5.097, 6.853, 10.913], [8.846, 6.849, 5.71], [0.13, 3.402, 11.573], [9.873, 7.668, 12.893], [8.65, 8.45, 7.861], [5.913, 5.393, 8.968], [3.795, 0.394, 9.599], [9.077, 1.208, 11.186], [9.135, 2.831, 11.267], [5.247, 2.397, 11.33], [5.935, 5.487, 10.58], [1.057, 2.955, 14.205], [2.383, 4.52, 12.258], [7.038, 2.917, 6.221], [7.781, 9.73, 10.066], [1.665, 5.462, 7.326], [3.037, 8.949, 14.854], [0.109, 5.656, 23.371], [1.978, 5.426, 15.195], [1.772, 6.99, 19.3], [7.75, 7.397, 21.362], [5.029, 0.401, 21.558], [9.022, 2.312, 19.522], [7.794, 2.145, 23.317], [8.998, 9.189, 19.683], [0.104, 2.156, 23.376], [7.622, 0.204, 19.292], [8.373, 7.238, 19.129], [5.038, 7.601, 19.011], [3.427, 4.033, 18.759], [0.102, 9.158, 23.378], [6.502, 3.896, 22.944], [0.812, 5.929, 16.759], [3.712, 9.08, 19.72], [0.71, 1.122, 16.884], [2.276, 7.364, 17.506], [6.396, 1.746, 19.633], [7.75, 3.894, 21.359], [7.794, 9.142, 23.323], [5.029, 3.901, 21.554], [1.252, 7.407, 22.949], [-0.221, 0.404, 21.56], [4.582, 0.437, 19.134], [2.499, 7.412, 21.362], [8.553, 0.714, 17.553], [5.985, 3.007, 15.654], [7.749, 0.393, 21.364], [5.029, 7.404, 21.556], [3.734, 6.004, 19.669], [9.743, 3.477, 14.302], [-0.223, 7.406, 21.562], [3.914, 2.152, 21.843], [6.5, 7.397, 22.947], [3.167, 0.232, 17.61], [5.583, 0.664, 14.84], [1.25, 0.406, 22.952], [7.799, 5.641, 23.317], [9.165, 2.151, 21.846], [3.238, 1.33, 15.422], [5.353, 2.15, 23.371], [2.545, 9.158, 23.322], [3.767, 2.176, 19.702], [8.385, 3.181, 12.705], [7.273, 3.631, 19.414], [4.44, 9.844, 15.928], [7.122, 1.232, 16.039], [1.526, 5.131, 18.626], [7.785, 3.559, 17.482], [9.648, 2.563, 17.486], [2.5, 3.904, 21.358], [2.55, 5.656, 23.312], [2.547, 2.159, 23.32], [9.167, 5.65, 21.845], [6.554, 6.37, 18.977], [7.194, 5.632, 11.557], [-0.119, 7.249, 18.33], [9.163, 9.153, 21.849], [6.498, 0.396, 22.949], [6.196, 9.317, 19.475], [5.356, 5.65, 23.368], [3.917, 5.653, 21.84], [8.88, 5.424, 19.752], [-0.221, 3.901, 21.56], [6.376, 5.744, 15.821], [5.829, 0.423, 17.451], [1.254, 3.904, 22.947], [3.912, 9.154, 21.847], [5.352, 9.149, 23.375], [2.5, 0.41, 21.365], [7.839, 7.599, 14.411], [7.232, 9.291, 14.038], [2.488, 2.891, 17.438], [8.866, 2.251, 15.535], [5.956, 4.364, 16.88], [9.838, 9.327, 16.727], [-0.203, 4.204, 16.467], [10.256, 7.236, 15.512], [6.515, 4.783, 13.48], [5.855, 8.726, 14.97], [4.173, 5.043, 17.028], [6.577, 7.506, 16.09], [8.182, 10.177, 15.222], [2.277, 4.121, 13.912], [7.926, 7.955, 17.223], [4.632, 2.246, 14.626], [6.573, 1.562, 10.874], [3.754, 5.514, 15.434], [5.067, 8.104, 17.124], [3.919, 3.947, 14.521]]}, "run_times": ["melt and quench of 2 cells with the learned potential PET-MAD, 64 runs (164 atoms): 3,128 to 5,920 s each on 4 vCPUs (AMD EPYC).", "r²SCAN relaxation, 128 runs (164 atoms): 128 to 1,549 s each on 16 vCPUs (AMD EPYC, Intel Xeon).", "HSE06 single point, 4 runs (164 atoms): 584 to 747 s each on 16 vCPUs (Intel Xeon)."]}